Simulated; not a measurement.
{"formula": "K2U2HfTe6", "space_group": "C2/m", "property": "band gap", "method": {"name": "HSE06, without phonons or spin–orbit coupling", "program": "dft", "known_error": "We have no test on such magnets, and in our tests on four magnetic dioxides of actinides HSE06 missed the measured gap by 0.3 eV on average."}, "notes": ["The least direct gap is taken within one spin.", "HSE06 with spin–orbit coupling isn't set up here for magnets.", "Spin–orbit coupling, which is left out, splits a partly filled f shell, and may change this gap markedly.", "Coordinates of k are in the reciprocal axes of the conventional cell.", "The remaining notes are on the crystal's structure and ground state.", "A partly filled 5f shell has several states in r²SCAN, and a calculation can end in one that is up to 0.1 eV per atom above the lowest, with another gap and another ranking of the magnetic orders. In our tests, r²SCAN's volumes for metals with moments on uranium ran from 4% too small to 7% too large.", "DFT can miss strong correlation in the 5f bands of uranium, so the real states at the Fermi level may be quite different.", "r²SCAN+rVV10 can give a metal moments that are too large, or that the real one lacks, and can choose the wrong order."], "caution": "The crystal's structure or ground state is in some doubt; see the notes after the results.", "structure": {"cell": {"a": 7.615, "b": 13.08, "c": 8.647, "beta": 107.93}, "sites": [["K", "4g", 0, 0.1739, 0], ["U", "4h", 0, 0.3322, 0.5], ["Hf", "2c", 0, 0, 0.5], ["Te", "4i", 0.2384, 0, 0.2907], ["Te", "8j", 0.2319, 0.154, 0.712]], "relaxed_in": "r²SCAN+rVV10", "starting_structure": "a calculated one from the Alexandria database"}, "values": {"band_gap_eV": 0.51, "gap_type": "indirect", "valence_top_at": "Γ", "conduction_bottom_at": "zone-boundary point k = (0, 1, 0)", "least_direct_gap_eV": 0.79, "least_direct_gap_at": "zone-boundary point k = (0, 1, 0)", "band_gap_with_spin_orbit_eV": null}, "ground_state": {"method": "r²SCAN+rVV10", "program": "dft", "energy_above_hull_meV_per_atom": 35, "band_gap_eV": 0.0, "band_gap_with_spin_orbit_eV": 0.0, "magnetic_order": "ferromagnetic", "kind_of_order_is_decided_in_this_method": false}, "notes_on_the_results": {"notes": ["Both edges belong to the majority spin.", "The structure was relaxed as a metal's, since r²SCAN+rVV10 leaves it no gap.", "The remaining notes are on the crystal's structure and ground state.", "The ground state's moments on uranium are the spins alone, without the orbital moments that spin–orbit coupling brings. The real moments on uranium, and their order, may be quite different, and in many such metals they vanish.", "The magnetic order is undecided, since an order that lay near or below parallel spins in rougher runs has no final run on this structure.", "The ground state's bands, in r²SCAN+rVV10, touch or overlap only slightly, and that functional can close a real gap.", "Spin–orbit coupling takes the ground state's density of states at the Fermi level from 0.05 to 0.13 per eV per atom."]}, "run_times": {"this_property": ["HSE06 single point with band energies, 3 runs (11 atoms, 48 k-points, spin-polarised): from 20 min to 89 min (both of those: bands at 6 k-points) on 32 vCPUs (Intel Xeon), summing to 3.1 h.", "PBEsol+U single point, 3 runs (11 atoms, 8 k-points, spin-polarised): 19 s to 4.3 min each on 4 vCPUs (Intel Xeon), summing to 6.2 min.", "PBEsol+U search for the lowest filling of the orbitals (11 atoms, 8 k-points, spin-polarised, light settings): 3.0 min on 4 vCPUs (Intel Xeon).", "Together these used 100 vCPU-hours."]}}